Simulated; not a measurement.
{"formula": "BaPdBiSb", "space_group": "Cmcm", "property": "plasma frequency and Fermi velocity", "method": {"name": "r²SCAN+rVV10", "program": "The DFT code and BoltzTraP2 26.3.1", "known_error": "In our tests on 28 metals, its plasma frequencies missed the measured ones by 13% in the median and were mostly too high, most of all in the magnets Fe and FeSn, at 1.7 and 2.6 times the measured."}, "notes": ["BoltzTraP2 interpolated the bands from 1050 irreducible k-points. The sums over the Fermi surface are at 300 K, without spin–orbit coupling. The plasma frequency is Drude's, unscreened. All electrons are taken to have one mean free path λ, which isn't calculated. Correlations that make electrons heavier are left out."], "structure": {"cell": {"a": 4.947, "b": 18.883, "c": 5}, "sites": [["Ba", "4c", 0, 0.1041, 0.25], ["Pd", "4c", 0, 0.3201, 0.25], ["Bi", "4c", 0, 0.7494, 0.25], ["Sb", "4c", 0, 0.4593, 0.25]], "relaxed_in": "r²SCAN+rVV10", "starting_structure": "a calculated one from the Open Quantum Materials Database"}, "values": {"plasma_frequency_eV": 3.48, "rms_fermi_velocity_1e5_m_per_s": 6.79, "resistivity_times_mean_free_path_1e-16_ohm_m2": 29.3, "lowest_plasma_frequency_eV": 2.19, "highest_plasma_frequency_eV": 4.51, "resistivity_times_mean_free_path_along_best_axis_1e-16_ohm_m2": 18.8, "resistivity_times_mean_free_path_along_worst_axis_1e-16_ohm_m2": 59.8}, "ground_state": {"method": "r²SCAN+rVV10", "program": "dft", "energy_above_hull_meV_per_atom": 17, "magnetic_order": "none"}, "notes_on_the_results": {"notes": ["The plasma frequency is 4.51 eV along c, 3.35 along a and 2.19 along b, with a root mean square of 3.48. On their own k-mesh, these sums have 0.29 states per eV and atom at the Fermi level.", "The resistivity times λ is 18.8 × 10⁻¹⁶ Ω m² along c, 30.7 along a and 59.8 along b, with a harmonic mean of 29.3."]}, "run_times": {"this_property": ["r²SCAN+rVV10 single point with band energies, 7 runs (8 atoms, 216 k-points): from 9 s (bands at 190 k-points) to 31 s (bands at 1,050 k-points) on 16 vCPUs (AMD EPYC), summing to 1.9 min.", "BoltzTraP2, band interpolation and Boltzmann transport, 4 runs (8 atoms, 5 bands): from 5 s (65 irreducible k-points) to 7 s (1,050 irreducible k-points) on 4 vCPUs (AMD EPYC), summing to 23 s.", "Together these used 32 vCPU-minutes."]}}